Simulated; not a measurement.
{"formula": "LiMnHP2O7", "space_group": "P-1", "property": "relaxed structure and formation energy", "method": {"name": "r²SCAN+U (U = 1.7 eV on Mn)", "program": "dft", "known_error": "On oxides and halides with a U in our tests, it missed measured formation enthalpies by 0.03 eV per atom and volumes by 1% on average. Its competing phases and elements may have used any of our builds. Put on one zero, their energies agreed within 0.13 meV per atom in nine of ten, but about one magnetic run in fifty ended in another state."}, "notes": ["The hull is built from a list of measured and predicted phases of these elements, in the same method. Most of those were relaxed by a learned potential and then loosely by DFT, which in a few left the potential's cell as it was.", "The energies of the metals with a U, and of O₂, F₂ and Cl₂, each have a shift that is fitted to measured formation enthalpies.", "A label such as P1 counts that element's sites, in the structure's order.", "The formation energy is relative to bcc Li, Mn's fitted energy, H₂ molecules, black P (measured enthalpies usually start from red P or else from white P, which lies higher) and O₂'s fitted energy.", "Its gap is called direct or indirect in the zone of the magnetic cell, which is twice as large as the crystal's primitive cell and folds its bands.", "In our tests on oxides of divalent Mn or Ni, the gap in r²SCAN with a U was mostly too narrow, by up to 1.8 eV.", "r²SCAN+U can choose the wrong magnetic order, or give one to a crystal that really has none."], "structure": {"cell": {"a": 6.496, "b": 6.462, "c": 6.577, "alpha": 88.19, "beta": 69.4, "gamma": 82.95}, "sites": [["Li", "2i", 0.2266, 0.3938, 0.343], ["Mn", "2i", 0.1046, 0.1526, 0.7757], ["H", "2i", 0.347, 0.6599, 0.9957], ["P", "2i", 0.227, 0.6577, 0.7296], ["P", "2i", 0.36, 0.892, 0.3157], ["O", "2i", 0.0537, 0.8251, 0.8629], ["O", "2i", 0.1283, 0.481, 0.6649], ["O", "2i", 0.2284, 0.0953, 0.4219], ["O", "2i", 0.2314, 0.7639, 0.2199], ["O", "2i", 0.3889, 0.7477, 0.5163], ["O", "2i", 0.3915, 0.5809, 0.8508], ["O", "2i", 0.4054, 0.0957, 0.8287]], "relaxed_in": "r²SCAN+U (U = 1.7 eV on Mn)", "before_relaxation": {"source": "a calculated one from the Materials Project", "space_group": "P-1", "cell": {"a": 6.583, "b": 6.59, "c": 6.664, "alpha": 89.59, "beta": 69.47, "gamma": 83.42}, "sites": [["Li", "2i", 0.2412, 0.3807, 0.3457], ["Mn", "2i", 0.1043, 0.1522, 0.7784], ["H", "2i", 0.344, 0.6666, 0.997], ["P", "2i", 0.2272, 0.6579, 0.7286], ["P", "2i", 0.3599, 0.8865, 0.3174], ["O", "2i", 0.054, 0.8256, 0.8611], ["O", "2i", 0.1314, 0.4777, 0.6675], ["O", "2i", 0.2313, 0.0886, 0.4266], ["O", "2i", 0.2311, 0.7643, 0.2154], ["O", "2i", 0.3847, 0.7425, 0.5136], ["O", "2i", 0.3954, 0.5923, 0.8456], ["O", "2i", 0.4062, 0.1049, 0.8254]]}}, "values": {"formation_energy_eV_per_atom": -2.312, "energy_above_hull_meV_per_atom": 26, "band_gap_eV": 4.4, "gap_is_direct": true, "least_direct_gap_eV": 4.4, "density_g_per_cm3": 3.07, "volume_Å3_per_atom": 10.69, "magnetic_order": "antiferromagnetic", "kind_of_order_is_decided_in_this_method": true, "net_moment_μB_per_formula_unit": 0.0, "dimensions_of_bonding": 3, "is_polar": false, "nearest_neighbours_Å": {"H–O": 1.03, "P–O": 1.5, "Li–O": 1.98, "Mn–O": 2.09}, "neighbours": {"Li": "5 O (2 at 1.98 to 2.06 and 3 at 2.37 to 2.50 Å, the nearest two 91° apart) [2 more O at 2.99 to 3.04 Å]", "Mn": "6 O at 2.09 to 2.23 Å [MnO₆ octahedron, angles 78 to 105°]", "H": "1 O at 1.03 Å, facing 1 O at 1.53 Å (O–H···O 168°)", "P1 and P2": "4 O at 1.50 to 1.64 Å", "O1": "1 P at 1.51 Å and 2 Mn at 2.21 and 2.23 Å", "O2": "1 P at 1.52 Å, 2 Li at 2.06 and 2.37 Å and 1 Mn at 2.23 Å", "O3": "1 P at 1.52 Å, 1 Li at 1.98 Å and 1 Mn at 2.21 Å", "O4": "1 P at 1.53 Å, 1 Mn at 2.17 Å (P–O–Mn 127°) and 1 Li at 2.50 Å", "O5": "2 P at 1.57 and 1.64 Å (135° apart)", "O6": "1 H at 1.03 Å, 1 P at 1.57 Å and 1 Li at 2.38 Å", "O7": "1 P at 1.50 Å and 1 Mn at 2.09 Å (P–O–Mn 133°)"}, "shortest_distances_of_other_pairs_Å": {"Li–Mn": 3.1, "Li–Li": 3.12, "Mn–Mn": 3.45}, "lowest_mixture_of_other_formulas": [{"formula": "LiMn2P3O10", "space_group": "P2_1/m", "share_of_atoms": 0.667, "formation_energy_eV_per_atom": -2.491, "structure_is_from": "the Materials Project"}, {"formula": "LiH2PO4", "space_group": "Pna2_1", "share_of_atoms": 0.333, "formation_energy_eV_per_atom": -2.031, "structure_is_from": "the Materials Project"}], "energy_above_that_mixture_meV_per_atom": 26}, "notes_on_the_results": {"notes": ["DFT reaches this structure both by itself and after a learned potential has taken the relaxation's first steps. No distortion of lower symmetry was looked for, except any that an order of spins or orbitals brings, so the crystal may be unstable against one.", "Through its 5 O, Li shares edges with 1 Li and 2 Mn, and corners with 5 P. Through its 6 O, Mn shares edges with 2 Li and 1 Mn, and corners with 6 P. Through its 4 O, P1 shares corners with 3 Li, 3 Mn and 1 P (P–O–P 135°). Through its 4 O, P2 shares corners with 2 Li, 3 Mn and 1 P (P–O–P 135°).", "No other structure of this formula was found to lie lower.", "Occupations of the d shells' natural orbitals, out of 1 for each spin, with U = 1.7 eV on Mn: Mn, majority 1.00 × 3, 0.99 × 2 and minority 0.09, 0.07, 0.02 × 3."]}, "run_times": {"relaxation_and_ground_state": ["The learned potential PET-OMat, first guess at the structure, which DFT may not use (24 atoms): 11 s on 4 vCPUs (AMD EPYC).", "r²SCAN+U single point, 27 runs (spin-polarised): from 8 s (24 atoms, 48 k-points, light settings) to 83 s (48 atoms, 90 k-points) on 16 vCPUs, summing to 9.2 min.", "r²SCAN+U relaxation, 3 runs (24 atoms, spin-polarised): from 26 s (3×3×3 k-mesh, 8 steps) to 44 s (36 k-points, 14 steps) on 16 vCPUs (Intel Xeon), summing to 1.8 min.", "r²SCAN+U single point with band energies, 2 runs (48 atoms, 90 k-points, spin-polarised): 31 s (bands at 7 k-points) and 1.8 min (bands at 84 k-points) on 16 vCPUs.", "Together these used 3.6 vCPU-hours."]}}